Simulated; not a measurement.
{"formula": "W2Se3S", "space_group": "P-6m2", "property": "barrier to an ion's migration", "of": {"ion": "S", "charge": -2, "mechanism": "vacancy", "path": "the easiest"}, "method": {"name": "a search for hops in the learned potential PET-MAD, which gave no path to be calculated in r²SCAN+rVV10", "program": "UPET 0.3.1 and ASE 3.30", "known_error": "For doubly charged ions in crystals without moments we have compared only four barriers with measurements, which plain r²SCAN missed by 0.1 to 0.3 eV, three of them too low."}, "notes": ["Within one search, any second potential only recalculates the energies, with no atom moved, and its figures aren't given here.", "The values leave out spin–orbit coupling."], "caution": "Some of these results are doubtful; see the notes after them.", "values": {"barrier_eV": null}, "structure": {"cell": {"a": 3.265, "c": 25.983}, "sites": [["W", "1a", 0, 0, 0], ["W", "1b", 0, 0, 0.5], ["W", "2h", "1/3", "2/3", 0.2543], ["Se", "2g", 0, 0, 0.1897], ["Se", "2g", 0, 0, 0.3188], ["Se", "2h", "1/3", "2/3", 0.0646], ["S", "2h", "1/3", "2/3", 0.441]], "relaxed_in": "r²SCAN+rVV10", "starting_structure": "a calculated one from the Alexandria database"}, "ground_state": {"method": "r²SCAN+rVV10", "program": "dft", "energy_above_hull_meV_per_atom": 10, "magnetic_order": "none"}, "notes_on_the_results": {"notes": ["No barrier is given, since in the learned potential PET-MAD the atoms round the vacancy rearrange too far for it to be followed from site to site, which can be a sign that the crystal itself is unstable. That rests on structures that the potential relaxed and DFT didn't.", "The remaining notes are on the crystal's structure and ground state.", "At its size, the gap in r²SCAN+rVV10 is typically 20 to 40% too narrow, by our tests, and can be under half the real one."]}, "run_times": {"this_property": ["The learned potential PET-MAD, relaxations and nudged elastic bands for a vacancy's hops, unfinished (107 atoms): 41 s on 16 vCPUs (AMD EPYC)."]}}